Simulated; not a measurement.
{"formula": "DyCrO3", "space_group": "Pnma", "property": "altermagnetism and spin splitting", "method": {"name": "r²SCAN+U (U = 1 eV on Cr)", "program": "our DFT code", "known_error": "Its classing of a given order agreed with a second analysis for all 137 antiferromagnets in our tests, and r²SCAN overstated the largest splitting by 40% in the one metal that we set against photoemission (Yang et al., arXiv:2405.12575)."}, "notes": ["A mean splitting is over a k-mesh with points where symmetry allows no splitting, which in our tests made it typically 5% too low, and can hide most of a small one.", "The class leaves out the moments of the 4f electrons that are held in the core, and so holds only while those have no order of their own.", "The remaining notes are on the crystal's structure and ground state.", "Dy is calculated as trivalent, with its 4f electrons held in the core, so their moment and levels are left out. Its PAW file is pslibrary's, regenerated with an added f projector that was set by agreement with VASP.", "In our tests on oxides, the gap in r²SCAN with a U missed measured ones by 0.5 eV on average, and was about as often too wide as too narrow.", "r²SCAN+U can choose the wrong magnetic order, or give one to a crystal that really has none."], "caution": "The crystal's structure or ground state is in some doubt; see the notes after the results.", "values": {"is_altermagnet_without_4f_moments": true, "largest_spin_moment_within_a_sphere_without_4f_moments_μB": 2.37, "wave_type": "d", "mean_splitting_in_the_top_1_eV_of_filled_states_eV": 0.021, "mean_splitting_in_the_bottom_1_eV_of_empty_states_eV": 0.014, "largest_splitting_in_those_filled_states_eV": 0.113, "is_clearly_below_other_sorts_of_order": true, "best_other_order_less_best_altermagnet_meV_per_magnetic_atom": 3.3}, "structure": {"cell": {"a": 5.53, "b": 7.538, "c": 5.234}, "sites": [["Dy", "4c", 0.068, 0.25, 0.4815], ["Cr", "4a", 0, 0, 0], ["O", "4c", 0.4645, 0.25, 0.6069], ["O", "8d", 0.1983, 0.5546, 0.6935]], "relaxed_in": "r²SCAN+U (U = 1 eV on Cr)", "starting_structure": "a measured one from the Crystallography Open Database"}, "ground_state": {"method": "r²SCAN+U", "program": "our DFT code", "energy_above_hull_meV_per_atom": 0, "magnetic_order_without_4f_moments": "antiferromagnetic"}, "notes_on_the_results": {"notes": ["In the calculated order, spins are opposed in all of the Cr–Cr pairs at 3.77 Å and in all at 3.81 Å. The real crystal's pattern can be another.", "It is an altermagnet, of d-wave type. No translation or inversion takes one spin's atoms to the other's, but a twofold screw rotation does. So the two spins' bands are split, with a sign that changes across two surfaces through Γ. Of the orders that were searched, the best that isn't an altermagnet lies 3.3 meV per Cr higher. That compares the best order of each sort on the structure and k-points of the search's rougher runs, and so leaves out what each gains by relaxing. An order that alternates from cell to cell is no altermagnet. For each of the 7 distinct ways to double the cell, the one that is most like this order was also run, with no atom moved from this order's own relaxed structure. The lowest of those, which alternates across the (010) planes, lies 3.7 meV per Cr higher. The energy that is given for the best other order counts the lowest of the doubled cells too.", "The splittings leave out spin–orbit coupling, and are between each band and the same band of the other spin at its k-point. The largest splitting found in the top 1 eV of the filled states is 0.11 eV, between −0.52 and −0.41 eV from the valence top, at a point near k = (0.2, 0.25, 0.33). Bands are paired in order of energy, which understates a splitting where they cross. Here k is in the reciprocal axes of the conventional cell.", "The remaining notes are on the crystal's structure and ground state.", "Learned potentials relaxed some other structures of this formula and put them higher, and DFT didn't calculate them, so one may still be lower."]}, "run_times": {"this_property": ["Our DFT code, r²SCAN+U single point, 8 runs (spin-polarised): from 16 s (20 atoms, 128 k-points) to 66 s (40 atoms, 64 k-points) on 16 vCPUs (AMD EPYC), summing to 6.3 min."]}}